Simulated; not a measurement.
{"formula": "Mg2Au6Sn", "space_group": "C2/m", "property": "optical response and colour of a metal", "method": {"name": "r²SCAN", "program": "dft", "known_error": "In our tests on 21 metals, its reflectance near 633 nm missed the measured one by 4 percentage points in the median, but by 19 to 28 in copper, TiN and AuAl₂, and in an earlier test by 38 in VN."}, "notes": ["The spectrum is that of independent particles, without local fields or spin–orbit coupling. The free electrons' damping isn't calculated, but taken as 0.1 eV. The transitions between bands are smeared by 0.1 eV, and their lifetimes, which would smooth peaks and dips, are left out.", "A reflectance is a flat surface's at normal incidence, and the colour is that of its mirror reflection in daylight. They and ε are means over polarisations. The film is free-standing and has that mean ε, and the sunlight is AM1.5G. The sphere is far smaller than the wavelength, and a value for a range is a mean over photon energy.", "r²SCAN puts the filled d bands of Au too high, so any transitions from them begin too low, in a true metal by some tenths of an eV.", "The lowest plasmon is taken as the first energy at which ε₁ rises through zero with an ε₂ under 2, or under 5 if that zero is sharp."], "values": {"unscreened_plasma_energy_of_free_electrons_eV": 6.23, "least_unscreened_plasma_energy_over_polarisations_eV": 5.99, "polarisation_of_plasmon_and_onset": "none, as they are those of the mean ε", "lowest_plasmon_eV": null, "interband_onset_eV": null, "reflectance_percent": {"450 nm": 65, "550 nm": 69, "633 nm": 72, "650 nm": 72}, "permittivity_at_633_nm": {"ε1": -15, "ε2": 17}, "interband_ε2": {"0.5 eV": 116, "0.75 eV": 69, "1 eV": 45, "1.25 eV": 31, "1.5 eV": 24, "2 eV": 16, "3 eV": 9.4, "5 eV": 4.5}, "plasmonic_quality_−ε1/ε2_at_633_nm": 0.91, "colour_CIELAB": {"L*": 87, "a*": 0, "b*": 3, "C*": 3}, "sunlight_absorbed_by_an_opaque_piece_percent": 25, "daylight_through_a_10_nm_film_percent": 25, "width_of_hyperbolic_range_eV": 0.0, "absorption_of_a_small_sphere_in_water_um2_per_um3": {"400 to 700 nm": 16, "700 to 1350 nm": 3.1}, "mean_interband_ε2_from_800_to_2500_nm": 52}, "structure": {"cell": {"a": 4.934, "b": 14.749, "c": 5.139, "beta": 118.47}, "sites": [["Mg", "4g", 0, 0.334, 0], ["Au", "4i", 0.3385, 0, 0.1663], ["Au", "8j", 0.1641, 0.1722, 0.3203], ["Sn", "2c", 0, 0, 0.5]], "relaxed_in": "r²SCAN", "starting_structure": "a calculated one from the Alexandria database"}, "ground_state": {"method": "r²SCAN", "program": "dft", "energy_above_hull_meV_per_atom": 57, "magnetic_order": "none"}, "notes_on_the_results": {"notes": ["The free electrons' plasma energy is 6.23 eV (6.6 nearly perpendicular to the ab plane, 6.1 along b and 6.0 at 8° from a). The mean ε₁ first rises through zero at 9.16 eV, but with an ε₂ of 2.3 that is too damped to count as a plasmon. With such a loss a zero counts only if its width is under a fifth of its energy, and this one's width is 9.03 eV. The mean ε has no plasmon up to 21 eV.", "The mean ε₂ of the transitions between bands is already over 1 at 0.3 eV, the lowest energy that is looked at, so no onset is given.", "At 633 nm, by axis, ε is −20 + 19i along b, −18 + 15i at 54° from a and −8.9 + 17i at 25° from c. Depending on the polarisation, the reflectance runs from 63 to 76%, a contrast of 13 points.", "The absorption of a small sphere of it in water has no strong, clear peak between 0.5 and 5 eV, but rises to 101 μm² per μm³ by 5 eV. The sphere's plasmon needs ε₁ near −3.5 and a small ε₂."]}, "run_times": {"this_property": ["r²SCAN single point with independent-particle optics (9 atoms, 375 k-points, 124 bands, k·p interpolation between the k-points): 2.6 min on 4 vCPUs (AMD EPYC)."]}}